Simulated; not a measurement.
{"material": "amorphous SiO₂/largely crystalline HfO₂ with an oxide layer of 75% Sc and 25% In", "family": "dipole layers between amorphous silica and largely crystalline hafnia", "design": {"dopant": "Sc", "codopant": "In", "share": 25}, "added_cations_1e14_per_cm2": {"In": 1.81, "Sc": 5.44}, "method": "Learned potentials made this structure. NEP89 quenched the two films, and PET-MAD relaxed them, and then, with every mass set to 25 u, melted the middle of the stack at 5000 K, held it at 3200 K for 4.5 ps, cooled it to 1400 K in 9 ps and then to 100 K, and relaxed it. r²SCAN at 500 eV (PAW, Γ point, dipole correction) then relaxed it for up to 12 steps, towards 0.12 eV/Å. Atoms tagged 0 stayed where the potentials put them, and those tagged 2 moved as one body. The undoped stacks' and crystalline oxides' values were calculated beforehand in the DFT code, with the same PAW files. A threshold shift is the vacuum step of a blank, which is the same stack with a layer of HfO₂, less this stack's.", "check_against_measurements": "This method missed its check: for six elements, differences between mean shifts were 0.32 V off, where 0.25 was allowed and predicting no change gives 0.44. That supports a large change's direction, and not its size. The other quantities are unchecked. No measured shift was compared for In. Measured with Sc alone, in other stacks: −0.05 V for a whole film of its oxide, with fixed charge taken out (Adachi et al., ECS Transactions 11(4), 157, 2007).", "limits": "There is no silicon channel, gate metal or fixed charge, and the layer was put at the interface by hand. The potentials have no explicit long-range electrostatics. PET-MAD's energies favour large dipoles more than r²SCAN's do, so it probably exaggerates differences between layers. The slab's free faces can set its gap. The melt's height is fixed by an assumed volume for each oxide, which the added thickness mostly repeats.", "note": "This is one small glass. Its step scatters from glass to glass by 0.6 to 1.2 V, depending on the layer, so only the mean of many is a prediction. A state's shares are as the DFT code divides it among the atoms, and another division would give other shares.", "zero_of_the_shifts": "The blank only adds HfO₂ to HfO₂, which should shift nothing, yet its vacuum step lies 0.26 ± 0.05 V from that of the stack with no layer, for an unknown cause. So the zero of these shifts is unsure by about that much, and those from the blank were mostly more negative than the measured ones. This layer's mean shift is negative from the blank and positive from the stack with no layer, so the calculation doesn't show which way it moves a threshold.", "threshold_shift_of_all_cells_V": {"mean": -0.006, "standard_error": 0.071, "cells": 124, "mean_from_the_stack_with_no_layer": 0.261}, "r2SCAN": {"vacuum_step_hafnia_less_silica_eV": -1.077, "slab_gap_eV": 4.187, "highest_filled_state_shares": {"O": 0.95, "Si": 0.0, "Hf": 0.04, "In": 0.0, "Sc": 0.0}, "lowest_empty_state_shares": {"O": 0.49, "Si": 0.04, "Hf": 0.09, "In": 0.19, "Sc": 0.19}, "threshold_shift_V": 0.111, "largest_force_left_eV_per_angstrom": 0.096, "dopants": {"In": {"effective_coordination_number": 5.16, "oxygen_bond_angstrom": 2.136, "share_of_its_oxygens_on_Si": 0.45, "share_of_its_oxygens_on_Hf": 0.55}, "Sc": {"effective_coordination_number": 5.26, "oxygen_bond_angstrom": 2.094, "share_of_its_oxygens_on_Si": 0.38, "share_of_its_oxygens_on_Hf": 0.76}}, "Si_O_Si_bridges": 40, "oxygens_on_one_Si": 16, "O_O_bonds": 0}, "HSE06_on_that_structure": {"vacuum_step_hafnia_less_silica_eV": -1.159, "slab_gap_eV": 5.307}, "structure_from_the_learned_potentials": {"cell_angstrom": [10.5, 10.5, 29.0], "elements": "O Si Si Si O O O Si O O O O O O O Si O O Si Si O O Si O O Si O O Si O Si O Si O Si O O O Si O O O O O Si Si O O O Si O O O O Si O O Si O O O O O Si O Si O Si Si Si O O O O Hf O O O Hf Hf O Hf O Hf Hf O O Hf O O O O Hf O O O O Hf Hf O O O Hf O O Hf O O O O Hf O Hf Hf O O Hf Hf Hf O O O O O O O O O Hf O O Hf Hf Hf Hf O O O O Hf O O O O O In O Sc O O O Sc O O O Sc O O Sc Sc O Sc O In", "tags": "00010101100101010011101101110001011110000001000010010101011110101100010112121211111222221212111212222222112122211212121121221211112122121122211111111111111111111111", "positions_angstrom": [[7.743, 0.365, 5.729], [9.655, 6.299, 8.348], [7.18, 1.645, 6.604], [7.673, 6.801, 10.508], [1.966, 5.513, 5.931], [2.435, 3.365, 9.824], [10.245, 7.582, 7.563], [2.779, 9.63, 10.39], [2.848, 0.739, 10.61], [6.762, 8.245, 5.534], [7.498, 1.3, 8.182], [0.871, 2.078, 11.381], [8.402, 5.485, 7.697], [8.764, 2.332, 11.174], [0.429, 5.288, 8.269], [0.135, 5.569, 13.064], [3.124, 0.401, 6.955], [3.268, 7.054, 7.693], [10.046, 2.584, 12.094], [2.614, 3.998, 14.242], [5.02, 7.45, 12.419], [9.973, 4.476, 5.977], [4.715, 8.051, 13.959], [4.92, 2.134, 14.999], [5.882, 6.712, 7.522], [0.489, 8.526, 12.231], [6.433, 7.734, 10.052], [7.491, 10.077, 10.274], [1.796, 0.036, 7.825], [5.55, 1.588, 6.404], [4.544, 6.226, 8.28], [1.882, 8.917, 11.527], [3.195, 3.532, 8.372], [9.09, 6.878, 9.736], [5.433, 1.376, 16.34], [0.941, 7.515, 16.323], [5.939, 2.047, 17.744], [1.057, 1.199, 8.72], [6.973, 10.341, 8.731], [4.412, 6.795, 5.395], [4.245, 4.676, 7.898], [9.366, 8.758, 5.543], [4.045, 2.17, 8.48], [3.96, 4.174, 13.377], [7.913, 9.271, 6.124], [8.308, 4.665, 6.3], [7.144, 5.593, 5.496], [2.264, 9.379, 8.871], [3.68, 7.079, 14.755], [2.872, 6.86, 6.116], [5.365, 10.351, 8.373], [4.377, 6.401, 9.901], [7.734, 9.245, 7.772], [4.252, 9.025, 10.533], [6.051, 6.814, 5.91], [1.514, 5.006, 13.637], [7.751, 3.126, 6.274], [8.248, 9.421, 11.568], [9.825, 2.003, 13.595], [5.771, 4.716, 15.87], [7.998, 7.72, 11.894], [1.903, 3.441, 7.36], [1.634, 0.229, 15.764], [0.908, 4.65, 6.837], [0.341, 6.888, 12.138], [4.979, 7.626, 10.8], [0.64, 10.018, 6.854], [0.274, 8.526, 6.363], [4.538, 0.976, 7.522], [1.79, 1.873, 10.078], [1.712, 7.989, 5.725], [9.859, 9.362, 11.373], [8.898, 3.878, 19.362], [2.19, 5.837, 21.784], [10.042, 9.572, 19.48], [10.164, 2.342, 21.577], [6.107, 7.576, 19.996], [2.191, 9.338, 21.787], [4.829, 2.256, 19.46], [4.853, 6.046, 19.49], [9.425, 0.466, 15.716], [1.841, 4.064, 17.632], [0.657, 9.608, 17.847], [3.657, 9.336, 23.184], [6.321, 0.594, 22.082], [7.436, 2.345, 21.785], [4.909, 5.843, 21.6], [6.321, 7.592, 22.082], [8.446, 9.04, 18.418], [4.952, 0.59, 23.557], [3.646, 0.509, 19.557], [7.767, 4.094, 23.601], [2.325, 0.504, 17.995], [5.568, 4.13, 19.873], [0.959, 4.053, 19.868], [7.434, 9.343, 21.787], [2.134, 2.443, 14.326], [3.657, 2.336, 23.184], [8.914, 2.342, 23.165], [10.206, 7.592, 23.532], [7.766, 0.595, 23.6], [10.162, 5.841, 21.577], [3.656, 5.837, 23.182], [4.908, 9.342, 21.601], [0.81, 2.126, 17.734], [7.34, 7.772, 17.353], [2.509, 7.586, 23.6], [6.795, 0.585, 15.96], [2.509, 4.087, 23.6], [4.952, 7.588, 23.557], [1.077, 0.587, 22.065], [7.08, 2.572, 13.439], [4.345, 5.968, 16.246], [1.077, 4.087, 22.062], [4.009, 0.625, 16.632], [2.508, 0.586, 23.605], [5.74, 3.871, 14.151], [8.914, 5.841, 23.164], [10.178, 2.373, 19.475], [0.469, 7.658, 19.844], [10.207, 4.088, 23.533], [8.665, 6.327, 17.98], [10.204, 0.592, 23.533], [4.952, 4.09, 23.558], [3.481, 7.5, 19.813], [4.91, 2.344, 21.601], [3.213, 2.708, 18.344], [7.009, 5.301, 13.392], [4.648, 9.201, 19.423], [5.658, 6.621, 17.656], [2.192, 2.336, 21.786], [9.848, 5.588, 19.484], [1.076, 7.588, 22.062], [8.913, 9.341, 23.165], [0.138, 9.282, 15.733], [7.436, 5.842, 21.785], [3.133, 9.102, 17.981], [8.911, 0.851, 19.275], [7.767, 7.591, 23.599], [6.321, 4.093, 22.083], [10.162, 9.342, 21.577], [2.929, 4.444, 15.818], [0.939, 0.609, 19.935], [8.668, 7.863, 15.774], [7.159, 5.309, 10.586], [0.307, 2.08, 15.495], [9.587, 5.968, 14.232], [7.772, 7.081, 13.942], [7.788, 9.991, 12.985], [6.144, 0.594, 19.935], [9.992, 4.3, 12.206], [3.298, 0.66, 14.696], [3.292, 5.656, 18.014], [4.185, 9.574, 13.935], [0.381, 8.969, 13.779], [1.908, 7.557, 18.32], [6.106, 7.755, 14.839], [0.714, 5.732, 18.049], [10.061, 6.092, 16.296], [8.005, 0.939, 14.276], [0.301, 4.086, 16.178], [7.263, 0.341, 18.229], [5.994, 9.295, 17.892], [7.735, 3.927, 11.894]]}, "structure_after_r2SCAN": {"cell_angstrom": [10.5, 10.5, 29.0], "elements": "O Si Si Si O O O Si O O O O O O O Si O O Si Si O O Si O O Si O O Si O Si O Si O Si O O O Si O O O O O Si Si O O O Si O O O O Si O O Si O O O O O Si O Si O Si Si Si O O O O Hf O O O Hf Hf O Hf O Hf Hf O O Hf O O O O Hf O O O O Hf Hf O O O Hf O O Hf O O O O Hf O Hf Hf O O Hf Hf Hf O O O O O O O O O Hf O O Hf Hf Hf Hf O O O O Hf O O O O O In O Sc O O O Sc O O O Sc O O Sc Sc O Sc O In", "tags": "00010101100101010011101101110001011110000001000010010101011110101100010112121211111222221212111212222222112122211212121121221211112122121122211111111111111111111111", "positions_angstrom": [[7.743, 0.365, 5.729], [9.655, 6.299, 8.348], [7.18, 1.645, 6.604], [7.6, 6.808, 10.384], [1.966, 5.513, 5.931], [2.435, 3.366, 9.823], [10.245, 7.582, 7.563], [2.741, 9.651, 10.398], [2.779, 0.759, 10.651], [6.762, 8.245, 5.534], [7.498, 1.3, 8.182], [0.73, 2.117, 11.296], [8.402, 5.485, 7.697], [8.622, 2.368, 10.91], [0.429, 5.288, 8.269], [-0.068, 5.58, 12.861], [3.124, 0.401, 6.955], [3.268, 7.054, 7.693], [9.85, 2.628, 11.895], [2.352, 3.949, 14.044], [5.099, 7.506, 12.402], [9.973, 4.476, 5.977], [4.596, 8.06, 13.917], [4.626, 2.103, 14.737], [5.882, 6.712, 7.522], [0.397, 8.513, 12.116], [6.383, 7.795, 9.967], [7.43, 10.1, 10.27], [1.796, 0.036, 7.825], [5.55, 1.588, 6.404], [4.544, 6.226, 8.28], [1.823, 8.918, 11.494], [3.195, 3.532, 8.372], [9.053, 6.9, 9.697], [5.113, 1.39, 16.11], [0.682, 7.514, 16.116], [5.589, 2.075, 17.513], [1.057, 1.199, 8.72], [6.973, 10.341, 8.731], [4.412, 6.795, 5.395], [4.245, 4.676, 7.898], [9.366, 8.758, 5.543], [4.045, 2.17, 8.48], [3.68, 4.148, 13.152], [7.913, 9.271, 6.124], [8.308, 4.665, 6.3], [7.144, 5.593, 5.496], [2.264, 9.379, 8.871], [3.539, 7.015, 14.562], [2.872, 6.86, 6.116], [5.365, 10.351, 8.373], [4.355, 6.427, 9.9], [7.734, 9.245, 7.772], [4.215, 9.06, 10.567], [6.051, 6.814, 5.91], [1.272, 4.996, 13.489], [7.751, 3.126, 6.274], [8.19, 9.38, 11.512], [9.523, 2.066, 13.384], [5.514, 4.623, 15.623], [7.944, 7.68, 11.785], [1.903, 3.441, 7.36], [1.327, 0.237, 15.589], [0.908, 4.65, 6.837], [0.25, 6.891, 11.966], [4.963, 7.668, 10.775], [0.64, 10.018, 6.854], [0.274, 8.526, 6.363], [4.538, 0.976, 7.522], [1.743, 1.894, 10.076], [1.712, 7.989, 5.725], [9.785, 9.36, 11.25], [8.531, 3.902, 19.076], [1.779, 5.846, 21.54], [9.647, 9.574, 19.228], [9.752, 2.351, 21.333], [5.721, 7.597, 19.767], [1.78, 9.346, 21.543], [4.466, 2.254, 19.225], [4.502, 6.048, 19.261], [9.13, 0.483, 15.487], [1.488, 4.067, 17.432], [0.3, 9.602, 17.629], [3.246, 9.345, 22.94], [5.91, 0.602, 21.838], [7.025, 2.353, 21.541], [4.497, 5.851, 21.356], [5.91, 7.6, 21.838], [8.098, 9.067, 18.076], [4.54, 0.599, 23.313], [3.277, 0.519, 19.343], [7.356, 4.102, 23.357], [1.959, 0.522, 17.79], [5.208, 4.13, 19.654], [0.569, 4.051, 19.628], [7.022, 9.352, 21.543], [1.85, 2.407, 14.098], [3.245, 2.345, 22.94], [8.502, 2.35, 22.921], [9.794, 7.6, 23.288], [7.354, 0.603, 23.356], [9.751, 5.849, 21.333], [3.244, 5.845, 22.938], [4.497, 9.351, 21.357], [0.433, 2.135, 17.506], [6.968, 7.799, 17.002], [2.097, 7.595, 23.356], [6.489, 0.601, 15.76], [2.098, 4.095, 23.356], [4.541, 7.597, 23.313], [0.666, 0.595, 21.821], [6.77, 2.506, 13.124], [4.083, 5.848, 16.057], [0.665, 4.095, 21.818], [3.686, 0.666, 16.427], [2.097, 0.595, 23.361], [5.466, 3.825, 13.882], [8.502, 5.849, 22.92], [9.779, 2.382, 19.234], [0.078, 7.667, 19.606], [9.796, 4.097, 23.289], [8.326, 6.369, 17.686], [9.793, 0.6, 23.289], [4.541, 4.099, 23.314], [3.115, 7.5, 19.556], [4.498, 2.352, 21.357], [2.841, 2.7, 18.135], [6.781, 5.256, 13.188], [4.285, 9.216, 19.184], [5.367, 6.562, 17.44], [1.78, 2.344, 21.542], [9.466, 5.614, 19.223], [0.665, 7.596, 21.818], [8.501, 9.35, 22.921], [-0.205, 9.261, 15.558], [7.024, 5.851, 21.541], [2.779, 9.135, 17.751], [8.521, 0.852, 19.056], [7.355, 7.6, 23.355], [5.91, 4.101, 21.839], [9.75, 9.35, 21.333], [2.656, 4.361, 15.624], [0.545, 0.612, 19.691], [8.481, 7.902, 15.513], [7.047, 5.333, 10.382], [0.02, 2.084, 15.277], [9.35, 5.994, 13.989], [7.543, 7.049, 13.743], [7.688, 9.886, 12.931], [5.76, 0.583, 19.687], [9.792, 4.338, 11.98], [2.982, 0.621, 14.512], [2.976, 5.609, 17.803], [4.039, 9.558, 13.866], [0.232, 8.958, 13.643], [1.562, 7.572, 18.103], [5.953, 7.768, 14.868], [0.38, 5.748, 17.837], [9.777, 6.111, 16.071], [7.725, 0.954, 14.094], [0.006, 4.103, 15.952], [6.899, 0.334, 17.99], [5.625, 9.279, 17.639], [7.51, 3.891, 11.676]]}, "run_times": ["melt and quench of 2 cells with the learned potential PET-MAD, 64 runs (164 atoms): 2,433 to 5,319 s each on 4 vCPUs (AMD EPYC, Intel Xeon).", "r²SCAN relaxation, 126 runs (164 atoms): 102 to 1,076 s each on 16 vCPUs (AMD EPYC, Intel Xeon).", "HSE06 single point, 4 runs (164 atoms): 652 to 1,494 s each on 16 vCPUs (AMD EPYC, Intel Xeon)."]}